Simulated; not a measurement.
{"material": "LaSn₃ on AlP(110)", "family": "metallic compounds on III–V and II–VI semiconductors", "design": {"semiconductor": "AlP", "face": "(110)", "contact": "LaSn3"}, "name": "LaSn₃ on AlP(110)", "semiconductor": "AlP", "semiconductor_face": "(110)", "contact": "LaSn3", "contact_structure": "relaxed from COD 5910073", "contact_space_group": "Pm-3m", "spin": "none, so any magnetic order is left out", "terminating_element": null, "segregated_element": null, "method": "Periodic cells of alternating semiconductor and contact, each with two interfaces and its own orientation of the contact, which takes the strain. The learned potential PET-MAD chose each cell's endings and arrangement. Our DFT code then relaxed all but the semiconductor's middle in r²SCAN (PAW, 480 eV). A barrier joins r²SCAN's Fermi level to the bulk's HSE06 band edges through the electrostatic potential in that middle, with spin–orbit coupling in the valence edge. It and the interface energy are means of the cell's two interfaces. The interface energy is against the bulk semiconductor and the strained contact, whose strain energy is the learned potential's, at the chemical potentials given, which are in the middle of any range that is left free, and against the pure element for any added atoms. That with no reservoir has each cell at the potentials that favour it least, of those that the two crystals allow. A relaxation has settled once its forces are under 0.12 eV/Å and the next step promises under 0.03 eV, or once they are under 0.35 eV/Å and two steps have gained under 0.03 eV.", "check_against_measurements": {"summary": "This method failed its comparison with measurements on such contacts. Against 47 published barriers of cleanly laid contacts on III–V crystals, nearly all pure metals and two on an antimony-covered face, it was 0.30 eV off (root mean square), and 0.19 eV too low on average. The difference between two contacts on one crystal was 0.22 eV off, which is worse than the 0.17 eV of predicting none, though the difference between two semiconductors under one metal did beat that. These compounds, the ordered alloys and interface energies are unchecked. So these values are this method's, and aren't known to be a real contact's.", "properties": {}}, "notes": ["with one cell, the barrier is that of the arrangement found, and another search could give a different one", "every interface is clean and at 0 K; the search lets the outer 3 to 4 Å of each crystal mix, which for a reactive metal can take up most or all of the contact, as that may be only 11 Å thick", "the search is short and can miss the lowest arrangement, and the barriers have no image lowering or band bending", "the k-mesh is shifted to leave out the zone's centre, so states at a band's very edge aren't sampled; a negative barrier means that the Fermi level lies in the band, and its size is rough", "VASP supplied the band edges' small steps from the k-mesh to the true extrema, and the spin–orbit shift"], "caution": "Some of these results are doubtful; see the notes after them.", "electron_barrier_eV": 0.93, "hole_barrier_eV": 1.33, "hse06_band_gap_eV": 2.26, "interface_energy_J_per_m2": 0.53, "interface_energy_with_no_reservoir_J_per_m2": 1.51, "values_are": "means over the cells", "cells_without_a_result": 0, "barrier_standard_error_eV": 0.44, "barrier_standard_error_is": "from the difference between a cell's two interfaces", "chemical_potentials_against_the_elements_eV": {"Al": -0.75, "P": -0.75, "La": -1.31, "Sn": -0.44}, "cells": [{"contact_face": "(110)", "contact_strains_percent": [-1.2, -1.2], "area_angstrom2": 63.5, "formula": "Al35La12P39Sn25", "electron_barrier_eV": 0.93, "hole_barrier_eV": 1.33, "interface_energy_J_per_m2": 0.53, "rough_electron_barriers_at_the_semiconductors_upper_and_lower_faces_from_the_field_in_its_middle_eV": [1.37, 0.49], "k_mesh": [4, 4, 1], "largest_force_eV_per_angstrom": 0.116, "relaxation_settled": true, "thickest_mixed_layer_angstrom": 0.1, "contact_atoms": 37, "contact_atoms_over_3.6_angstrom_from_the_semiconductors": 27, "structure_from_the_learned_potential": {"lattice_angstrom": [[3.869, 5.472, 0.0], [-7.738, 5.472, 0.0], [0.067, 0.363, 40.733]], "species": ["Sn", "Sn", "Sn", "Sn", "La", "Sn", "La", "La", "Al", "P", "P", "P", "Al", "P", "P", "P", "Al", "Al", "Al", "Al", "Al", "Al", "P", "P", "P", "Al", "P", "Al", "P", "Al", "P", "Al", "P", "Al", "P", "Al", "P", "Al", "P", "Al", "P", "Al", "P", "Al", "P", "Al", "P", "Al", "P", "Al", "P", "Al", "P", "Al", "P", "Al", "P", "Al", "P", "Al", "P", "Al", "P", "Al", "P", "Al", "P", "P", "P", "P", "Al", "Al", "Al", "Al", "P", "Al", "P", "Al", "P", "P", "P", "P", "Sn", "La", "La", "La", "Sn", "Sn", "Sn", "Sn", "Sn", "Sn", "Sn", "La", "La", "Sn", "Sn", "Sn", "Sn", "Sn", "Sn", "La", "La", "Sn", "Sn", "Sn", "Sn", "Sn", "Sn", "La", "La"], "cartesian_positions_angstrom": [[0.795, 4.916, -15.381], [-1.056, 2.408, -15.354], [-4.938, 5.25, -15.155], [-2.58, 8.11, -14.602], [-2.045, 5.132, -13.751], [-3.678, 10.773, -13.586], [-5.767, 8.044, -13.102], [1.247, 6.734, -12.636], [-2.021, 8.246, -11.729], [-0.051, 4.285, -11.649], [-3.871, 4.08, -11.667], [-3.968, 9.533, -11.386], [-1.927, 3.571, -10.505], [-5.802, 6.964, -9.917], [-1.969, 6.856, -9.732], [1.986, 6.857, -9.613], [-3.978, 5.526, -9.693], [-0.003, 5.529, -9.605], [-3.737, 11.006, -9.586], [-5.773, 8.17, -7.865], [-1.948, 8.214, -7.754], [-1.94, 2.756, -7.635], [-3.878, 4.119, -7.762], [0.025, 4.098, -7.729], [-3.867, 9.585, -7.713], [-3.88, 5.484, -5.796], [-1.932, 6.838, -5.825], [-7.711, 5.47, -5.785], [-5.8, 6.866, -5.855], [-0.004, 5.47, -5.783], [-1.927, 1.343, -5.777], [-1.935, 8.208, -3.869], [-3.869, 4.104, -3.869], [1.935, 2.736, -3.869], [-3.869, 9.576, -3.869], [-1.935, 2.736, -3.869], [0.0, 4.104, -3.869], [-3.869, 5.472, -1.935], [-1.935, 6.84, -1.935], [-7.738, 5.472, -1.935], [-5.804, 6.84, -1.935], [0.0, 5.472, -1.935], [-1.935, 1.368, -1.935], [-1.935, 8.208, 0.0], [-3.869, 4.104, 0.0], [-5.804, 8.208, 0.0], [-3.869, 9.576, 0.0], [-1.935, 2.736, 0.0], [0.0, 4.104, 0.0], [-3.869, 5.472, 1.935], [-1.935, 6.84, 1.935], [-7.738, 5.472, 1.935], [-5.804, 6.84, 1.935], [0.0, 5.472, 1.935], [-1.935, 1.368, 1.935], [-1.935, 8.208, 3.869], [-3.869, 4.104, 3.869], [-5.804, 8.208, 3.869], [-3.869, 9.576, 3.869], [-1.935, 2.736, 3.869], [0.0, 4.104, 3.869], [-3.883, 5.478, 5.814], [-1.932, 6.828, 5.794], [-7.736, 5.481, 5.803], [-5.805, 6.858, 5.828], [0.003, 5.461, 5.817], [-1.941, 1.363, 5.783], [-3.862, 9.573, 7.725], [-0.008, 4.062, 7.737], [-3.881, 4.118, 7.756], [-1.962, 2.736, 7.711], [-1.935, 8.22, 7.71], [-5.791, 8.188, 7.822], [-3.825, 11.049, 9.573], [1.916, 6.815, 9.578], [-0.011, 5.406, 9.675], [-1.939, 6.828, 9.616], [-3.917, 5.479, 9.717], [-5.788, 6.927, 9.823], [-3.94, 9.674, 11.53], [-3.818, 4.257, 11.766], [-0.02, 4.473, 11.86], [-1.932, 8.148, 11.868], [1.421, 7.134, 12.322], [-5.902, 7.96, 12.72], [-2.047, 5.372, 13.762], [-3.91, 10.772, 13.852], [-3.213, 8.098, 15.25], [-5.05, 5.414, 15.242], [0.949, 5.223, 15.321], [-0.957, 2.652, 15.383], [-5.88, 7.978, 16.868], [-2.021, 5.266, 17.076], [-3.997, 10.752, 17.219], [-0.214, 8.084, 16.973], [-4.915, 5.322, 18.734], [-1.165, 2.58, 18.691], [-3.009, 8.021, 18.799], [0.805, 5.366, 18.677], [-3.934, 10.729, 20.489], [-0.12, 8.038, 20.388], [-6.002, 8.08, 20.393], [-2.035, 5.276, 20.431], [-3.042, 8.027, 22.089], [0.866, 5.381, 22.105], [-4.964, 5.335, 22.069], [-1.08, 2.567, 22.155], [-5.878, 7.989, 23.925], [-1.981, 5.326, 23.721], [-3.989, 10.719, 23.8], [-0.166, 8.136, 23.791]]}, "structure_relaxed_in_r2scan": {"lattice_angstrom": [[3.869, 5.472, 0.0], [-7.738, 5.472, 0.0], [0.062, 0.286, 40.911]], "species": ["Sn", "Sn", "Sn", "Sn", "La", "Sn", "La", "La", "Al", "P", "P", "P", "Al", "P", "P", "P", "Al", "Al", "Al", "Al", "Al", "Al", "P", "P", "P", "Al", "P", "Al", "P", "Al", "P", "Al", "P", "Al", "P", "Al", "P", "Al", "P", "Al", "P", "Al", "P", "Al", "P", "Al", "P", "Al", "P", "Al", "P", "Al", "P", "Al", "P", "Al", "P", "Al", "P", "Al", "P", "Al", "P", "Al", "P", "Al", "P", "P", "P", "P", "Al", "Al", "Al", "Al", "P", "Al", "P", "Al", "P", "P", "P", "P", "Sn", "La", "La", "La", "Sn", "Sn", "Sn", "Sn", "Sn", "Sn", "Sn", "La", "La", "Sn", "Sn", "Sn", "Sn", "Sn", "Sn", "La", "La", "Sn", "Sn", "Sn", "Sn", "Sn", "Sn", "La", "La"], "cartesian_positions_angstrom": [[0.742, 4.973, -15.459], [-1.079, 2.484, -15.442], [-5.01, 5.285, -15.146], [-2.655, 8.116, -14.61], [-2.077, 5.145, -13.788], [-3.726, 10.746, -13.55], [-5.823, 8.025, -13.034], [1.201, 6.755, -12.8], [-1.978, 8.192, -11.671], [-0.061, 4.357, -11.679], [-3.855, 4.071, -11.672], [-3.908, 9.458, -11.366], [-1.896, 3.51, -10.597], [-5.794, 6.953, -9.915], [-1.96, 6.837, -9.683], [2.001, 6.847, -9.641], [-3.959, 5.513, -9.704], [-0.002, 5.534, -9.621], [-3.725, 10.985, -9.62], [-5.769, 8.16, -7.872], [-1.949, 8.214, -7.743], [-1.935, 2.75, -7.656], [-3.873, 4.116, -7.762], [0.032, 4.094, -7.746], [-3.869, 9.587, -7.721], [-3.879, 5.477, -5.803], [-1.932, 6.837, -5.814], [-7.71, 5.467, -5.792], [-5.798, 6.865, -5.852], [-0.002, 5.465, -5.797], [-1.926, 1.349, -5.783], [-1.935, 8.208, -3.869], [-3.869, 4.104, -3.869], [1.935, 2.736, -3.869], [-3.869, 9.576, -3.869], [-1.935, 2.736, -3.869], [0.0, 4.104, -3.869], [-3.869, 5.472, -1.935], [-1.935, 6.84, -1.935], [-7.738, 5.472, -1.935], [-5.804, 6.84, -1.935], [0.0, 5.472, -1.935], [-1.935, 1.368, -1.935], [-1.935, 8.208, 0.0], [-3.869, 4.104, 0.0], [-5.804, 8.208, 0.0], [-3.869, 9.576, 0.0], [-1.935, 2.736, 0.0], [0.0, 4.104, 0.0], [-3.869, 5.472, 1.935], [-1.935, 6.84, 1.935], [-7.738, 5.472, 1.935], [-5.804, 6.84, 1.935], [0.0, 5.472, 1.935], [-1.935, 1.368, 1.935], [-1.935, 8.208, 3.869], [-3.869, 4.104, 3.869], [-5.804, 8.208, 3.869], [-3.869, 9.576, 3.869], [-1.935, 2.736, 3.869], [0.0, 4.104, 3.869], [-3.867, 5.472, 5.809], [-1.92, 6.821, 5.778], [-7.726, 5.482, 5.794], [-5.791, 6.848, 5.81], [0.014, 5.455, 5.821], [-1.932, 1.361, 5.787], [-3.836, 9.566, 7.701], [0.019, 4.049, 7.736], [-3.855, 4.102, 7.739], [-1.935, 2.722, 7.727], [-1.91, 8.21, 7.688], [-5.762, 8.188, 7.781], [-3.792, 11.031, 9.551], [1.958, 6.811, 9.611], [0.034, 5.382, 9.684], [-1.891, 6.789, 9.559], [-3.864, 5.454, 9.694], [-5.742, 6.902, 9.756], [-3.872, 9.625, 11.461], [-3.792, 4.224, 11.73], [0.008, 4.475, 11.886], [-1.886, 8.094, 11.789], [1.448, 7.131, 12.362], [-5.864, 7.9, 12.544], [-2.07, 5.388, 13.726], [-3.916, 10.737, 13.771], [-3.235, 8.16, 15.235], [-5.148, 5.407, 15.164], [0.818, 5.283, 15.468], [-0.995, 2.74, 15.51], [-5.891, 7.975, 16.913], [-2.028, 5.31, 17.128], [-4.038, 10.796, 17.243], [-0.297, 8.192, 17.04], [-5.016, 5.333, 18.892], [-1.197, 2.65, 18.713], [-3.053, 8.093, 18.93], [0.728, 5.384, 18.692], [-3.917, 10.729, 20.58], [-0.166, 8.086, 20.476], [-6.03, 8.131, 20.47], [-2.07, 5.299, 20.529], [-3.087, 8.08, 22.158], [0.807, 5.395, 22.252], [-5.044, 5.341, 22.121], [-1.099, 2.632, 22.314], [-5.885, 8.016, 24.044], [-1.98, 5.31, 23.839], [-4.023, 10.774, 23.964], [-0.234, 8.171, 23.93]]}}], "notes_on_the_results": {"notes": ["in cell 1 the two interfaces together are rich in the semiconductor's anions, as the search could choose among a face's endings and add atoms; a real contact with fewer to draw on could have another barrier", "the search could add or remove atoms at the chemical potentials given, as if from a reservoir, and the interface energy includes what that gained; had the two crystals been their only source, with pure elements left over, the same cells would give 1.51 J/m², or less if those elements reacted in turn"]}, "run_times": ["structure search with the learned potential PET-MAD (111 atoms): 519 s on 16 vCPUs (AMD EPYC).", "r²SCAN relaxation in our DFT code (111 atoms): 87 s on 16 vCPUs (AMD EPYC).", "r²SCAN single point in our DFT code (111 atoms): 294 s on 16 vCPUs (AMD EPYC)."]}